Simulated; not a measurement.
{"property": "core-level binding energies and their shifts (XPS)", "surface": "bare Pd(111)", "species": "InMe3 (trimethylindium), after a reaction on the surface. It is split into CH3In (bonded to the surface's Pd) and 2 × CH3 (bonded to the surface's Pd). Within the adsorbate 2 In–C bonds opened.", "structure_from": "r²SCAN+rVV10 in our DFT code relaxed it, after a search with a learned potential. That search was for the whole adsorbate and met this product on the way, so other products may lie lower, and the barrier to it wasn't calculated. In that functional it lies at -3.53 eV from the clean slab and the free adsorbate.", "series": ["Core levels of the products of the adsorption of the compounds MMe3 on bare Pd(111), changing the central atom M", "Core levels of the products of the adsorption of InMe3 on the close-packed faces of bare metals, changing the metal"], "slab": "The slab was cut from the bulk crystal, with 4 atomic layers. The lowest 2 are held at the bulk's places. Here its cell has 64 Pd, In, 3 C and 9 H in all, on 1.05 nm², which makes 0.95 of the added species per nm².", "definition": "A binding energy is the energy that takes one electron out of that atom's core shell, with the other electrons relaxed and the nuclei held, as in the main line of an X-ray photoelectron spectrum (XPS). It counts from the Fermi level. For a shift from a gas, the clean face's work function is added. A shift is this line less the other, so that a positive one is a higher binding energy. Its initial-state part is the change in the depth of the shell's Kohn–Sham level without a hole, and its final-state part is the rest, which is negative where the hole is better screened. Satellites, multiplets and vibrations are left out.", "method": "Plane-wave PAW DFT in VASP 6.6.1, in r²SCAN, RPBE and PBEsol, all on that one structure, with a cutoff of 450 eV, real-space projectors, Gaussian smearing of 0.15 eV, a shifted 3×3 mesh, and the Coulomb kernel cut off across the vacuum. The PAW files are Pd, In_d, C and H. Each energy is the difference of two self-consistent total energies, with and without the hole (ΔSCF). The hole is spherical and has no spin, and the rest of the core is frozen. The runs have no spin. The electron goes to the Fermi level. Our own classical correction, for a charge and its mirror image with the calculated dipole, takes out the repulsion of the hole's periodic images. Charges are Bader's, from critic2, and count the hole's own. They're only a rough guide to a shift, since a hole makes its atom's basin swell, and the border between two atoms of one element moves easily. So a species' gain of Bader electrons overstates what the hole draws from the slab, most of all where its atom is bonded to the surface. A bond here is a distance within about 0.4 Å of the sum of two covalent radii.", "scale": "The calculation gives only differences, so each functional is made to match one measured line of each element, which no shift depends on: In 3d5/2 at 443.9 eV from the Fermi level in indium (as given by the X-Ray Data Booklet); C 1s at 290.84 eV in CH4 gas (as given by Wang and Chong, 2025); Pd 3d5/2 at 335.08 eV from the Fermi level in palladium (as given by NIST Technical Note 1289).", "known_errors": "Our lab check was on faces of metals, clean and with atoms or small molecules. r²SCAN missed 19 measured shifts of the substrate's own top atoms by 0.07 eV on average, or 20% of their mean size (RPBE by 0.06 eV and PBEsol by 0.06 eV), and by 0.1 at most, and had the right sign in 15 of the 15 of 0.2 eV or more. It missed 34 binding energies by 0.20 eV on average, or 0.05% (RPBE by 0.26 eV and PBEsol by 0.27 eV), and by 0.7 at most. In a change of those from one species or surface to another it missed by 0.29 eV, or 23% of the changes' mean size. That met our own marks. It had no case like this one, with such a species on this sort of substrate, so these values' errors may be larger. The scale of In is set in a metallic crystal, and carries over to other materials less well. On such scales r²SCAN's binding energies of gases were off from measurements by -0.1 to +0.1 eV for Sn, -1.2 to -0.3 eV for Ti, -1.1 to -0.3 eV for Cr, +0.3 to +0.4 eV for Fe and +0.2 to +0.9 eV for Co (at most 0.3%), and no other element was tested. A distance between such a line and another element's has that error too, and shifts between like compounds should be surer. On the molecules by which we chose the PAW files, r²SCAN's shifts differed on average from those of all-electron PySCF, whose whole core relaxes, by 0.04 eV for In (2%; 3 molecules; 0.08 eV in the final-state part alone), 0.05 eV for C (1%; 10 molecules; 0.03 eV in the final-state part alone) and 0.12 eV for Pd (in a shift of only 0.0; 2 molecules; 0.01 eV in the final-state part alone). In tests on Al, Cu or Ru, a line moved by 0.02 eV on average and 0.07 at most with the holes twice as far apart, at the same coverage (6 holes, in PBEsol); by 0.01 eV on average and 0.02 at most with a finer k-mesh (6 holes, in PBEsol); by 0.04 eV on average and 0.14 at most with a cutoff of 600 eV and exact projectors (6 holes, in r²SCAN). At the top of a tall species the holes' distance moved one by 0.11 eV. No thicker slab of a metal was tested. No shift of a surface species from a free molecule was checked against measurements, and such a one also has the error of the face's vacuum level. The lines are for this coverage, and include the field of the species in the other cells. In three PBEsol tests outside metals, a quarter of the coverage moved a line by 0.14 to 0.37 eV, or 14 to 27% of the species' change to the vacuum level. A line also depends on its structure: bonds 0.02 Å shorter moved one molecule's Hf 4f by 0.22 eV.", "substrate": {"about": "Its own lines are of a hole in a supercell of 64 atoms of the bulk crystal, at the slab's calculated lattice. The scales' crystals have lattices of their own, so even a pure metal's line can differ a little from the one that sets its scale.", "binding_energy_eV": {"Pd 3d5/2": {"r²SCAN": 335.09, "RPBE": 335.09, "PBEsol": 335.09}}, "clean_face's_work_function_eV": {"r²SCAN": 5.28, "RPBE": 5.08, "PBEsol": 5.4}, "work_function_with_the_species_in_r²SCAN_eV": 4.47}, "lines": [{"line": "In 3d5/2", "atom": "In1", "which_is": "In in CH3In, bonded to C, and to 3 Pd of the surface", "atoms_like_it_with_itself": 1, "bond_lengths_ang": {"C": [2.15], "surface Pd": [2.58, 2.63, 2.63]}, "height_over_the_clean_face's_outermost_heavy_atom_ang": 2.1, "binding_energy_eV": {"r²SCAN": 443.81, "RPBE": 443.85, "PBEsol": 443.83}, "shifts": [{"from": "free InMe3's In bonded to 3 C", "eV": {"r²SCAN": -1.41, "RPBE": -1.47, "PBEsol": -1.28}, "initial-state_part_in_r²SCAN_eV": 1.63, "final-state_part_in_r²SCAN_eV": -3.04}], "in_r²SCAN": {"bader_charge_without_and_with_the_hole_e": [0.93, 1.0], "species'_gain_of_bader_electrons_with_the_hole": 0.94, "correction_for_the_hole's_images_already_included_eV": 0.0}}, {"line": "C 1s", "atom": "C2", "which_is": "C in CH3, bonded to 3 H, and to Pd of the surface", "atoms_like_it_with_itself": 2, "bond_lengths_ang": {"H": [1.09, 1.09, 1.09], "surface Pd": [2.03]}, "height_over_the_clean_face's_outermost_heavy_atom_ang": 2.2, "binding_energy_eV": {"r²SCAN": 282.89, "RPBE": 282.96, "PBEsol": 282.96}, "shifts": [{"from": "free InMe3's C bonded to 3 H and In", "eV": {"r²SCAN": -1.18, "RPBE": -1.29, "PBEsol": -1.12}, "initial-state_part_in_r²SCAN_eV": 1.69, "final-state_part_in_r²SCAN_eV": -2.87}], "in_r²SCAN": {"bader_charge_without_and_with_the_hole_e": [-0.12, -1.09], "species'_gain_of_bader_electrons_with_the_hole": 0.82, "range_of_the_like_atoms'_initial-state_shifts_from_this_one_eV": [0.0, 0.06], "correction_for_the_hole's_images_already_included_eV": -0.01}}, {"line": "C 1s", "atom": "C3", "which_is": "C in CH3In, bonded to 3 H and In", "atoms_like_it_with_itself": 1, "bond_lengths_ang": {"H": [1.09, 1.09, 1.09], "In": [2.15]}, "height_over_the_clean_face's_outermost_heavy_atom_ang": 4.2, "doubt": "The hole draws much of an electron from the slab, although it lies over 4 Å above the surface. That state may be weak in a spectrum, whose main line would then lie higher.", "binding_energy_eV": {"r²SCAN": 283.57, "RPBE": 283.66, "PBEsol": 283.64}, "shifts": [{"from": "free InMe3's C bonded to 3 H and In", "eV": {"r²SCAN": -0.5, "RPBE": -0.6, "PBEsol": -0.44}, "initial-state_part_in_r²SCAN_eV": 1.63, "final-state_part_in_r²SCAN_eV": -2.13}], "in_r²SCAN": {"bader_charge_without_and_with_the_hole_e": [-0.39, -1.18], "species'_gain_of_bader_electrons_with_the_hole": 0.85, "correction_for_the_hole's_images_already_included_eV": -0.14}}, {"line": "Pd 3d5/2", "atom": "Pd4", "which_is": "surface Pd bonded to 9 Pd, and to C of the species", "atoms_like_it_with_itself": 2, "bond_lengths_ang": {"Pd": "2.74 to 2.89", "species C": [2.04]}, "height_over_the_clean_face's_outermost_heavy_atom_ang": 0.2, "binding_energy_eV": {"r²SCAN": 335.9, "RPBE": 335.79, "PBEsol": 335.74}, "shifts": [{"from": "the substrate's own line", "eV": {"r²SCAN": 0.81, "RPBE": 0.71, "PBEsol": 0.65}, "initial-state_part_in_r²SCAN_eV": 0.32, "final-state_part_in_r²SCAN_eV": 0.49}], "in_r²SCAN": {"bader_charge_without_and_with_the_hole_e": [0.07, 0.21], "correction_for_the_hole's_images_already_included_eV": 0.0}}, {"line": "Pd 3d5/2", "atom": "Pd5", "which_is": "surface Pd bonded to 9 Pd, and to In of the species", "atoms_like_it_with_itself": 3, "bond_lengths_ang": {"Pd": "2.73 to 2.81", "species In": [2.63]}, "height_over_the_clean_face's_outermost_heavy_atom_ang": 0.0, "binding_energy_eV": {"r²SCAN": 335.29, "RPBE": 335.24, "PBEsol": 335.21}, "shifts": [{"from": "the substrate's own line", "eV": {"r²SCAN": 0.21, "RPBE": 0.15, "PBEsol": 0.12}, "initial-state_part_in_r²SCAN_eV": -0.16, "final-state_part_in_r²SCAN_eV": 0.37}], "in_r²SCAN": {"bader_charge_without_and_with_the_hole_e": [-0.16, 0.06], "range_of_the_like_atoms'_initial-state_shifts_from_this_one_eV": [-0.02, 0.08], "correction_for_the_hole's_images_already_included_eV": 0.0}}], "agreement_of_the_functionals": {"shifts_whose_sign_they_agree_on": 5, "shifts_whose_sign_they_disagree_on": 0, "their_mean_span": "0.15 eV, or 19% of the shifts' mean size"}, "clean_face's_top_atoms'_binding_energies_in_r²SCAN_eV": ["Pd bonded to 9 Pd, 0.0 Å deep: 334.83", "Pd bonded to 12 Pd, 2.2 Å deep: 335.02"], "structure": {"about": "In Å, with z along the outward normal. The atoms with lines are numbered, and the rest of the species and the slab's nearest atoms follow.", "cell_ang": [[11.004, 0.0, 0.0], [-5.502, 9.529, 0.0], [0.0, 0.0, 22.0]], "atoms": ["In1 0.00 0.00 0.00", "C2 -4.46 1.07 0.10", "C3 -0.13 -0.05 2.14", "Pd4 -2.83 -1.65 -1.87", "Pd5 -0.07 -1.66 -2.04", "C -2.95 -2.04 0.13", "H -3.96 -2.41 0.35", "H -2.78 -1.09 0.64", "H -2.20 -2.78 0.40", "H 0.79 0.34 2.57", "H -0.28 -1.08 2.46", "H -0.97 0.56 2.46", "H -5.11 1.93 0.29", "H -4.91 0.15 0.48", "H -3.46 1.24 0.50", "Pd -4.22 0.78 -1.90", "Pd 1.34 0.78 -2.07", "Pd -1.49 0.77 -2.03", "Pd -0.08 -6.38 -2.07", "Pd -1.44 -4.01 -2.06", "Pd 1.31 -4.01 -2.06", "Pd -4.20 -4.02 -2.07", "Pd -0.08 -3.21 -4.31", "Pd 2.69 -1.63 -2.04", "Pd -5.58 -1.62 -2.06", "Pd -1.47 -0.84 -4.27", "Pd 1.30 -0.83 -4.31", "Pd -4.19 -0.82 -4.25", "Pd -2.83 -3.19 -4.29", "Pd 4.05 0.76 -2.05", "Pd -2.82 3.15 -2.06"]}, "run_times": ["the ground state of a slab in VASP, in PBEsol and then RPBE and then r²SCAN (77 atoms): 1,929 s on 16 vCPUs (AMD EPYC).", "a core hole of a slab in VASP, in PBEsol and then RPBE and then r²SCAN, 5 runs (77 atoms): 1,064 to 2,894 s each on 16 vCPUs (AMD EPYC, Intel Xeon)."]}